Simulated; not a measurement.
{"material": "amorphous Mg₂Y₂O₅ on InGaAs₂", "family": "amorphous insulators on silicon, germanium and other cubic channels", "design": {"channel": "InGaAs2", "host": "Y", "guest": "Mg", "share": 0.5, "nitrogen": 0}, "what": "one cell of amorphous Mg₂Y₂O₅", "formula": "Mg24Y24O60", "method": "Quenched from the melt with the learned potential PET-MAD, which also gave the vibrations, and relaxed with its cell in r²SCAN (our DFT code). The gap with vibrations is from one snapshot, so its difference from the gap at rest is noisy. A gap is at Γ. It passes over one filled level for every 20 anions, and up to as many empty ones that are spread over fewer than ten atoms. The optical permittivity is from r²SCAN in VASP.", "check_against_measurements": {"summary": "This method failed its check, against internal photoemission from one group on 12 channels and photoemission from seven groups on silicon. Between channels, a change in the insulator's conduction edge over the channel's valence edge was 0.68 eV off (root mean square), where 0.5 was allowed and predicting no change gives 0.70. A change of insulator was 0.69 eV off for electrons, against 0.64, and 0.87 for holes, against 0.92. Without silica, both were about twice as far off as predicting no change. Against internal photoemission, the conduction edges of insulators other than silica lay 0.5 eV too low on silicon, on average, and 0.5 eV too high on germanium. Barriers for holes were 0.7 eV too high on average, and Al₂O₃'s and HfO₂'s on silicon 0.9 to 2.3 eV too high. Nine of the alloy channels weren't compared, SiGe among them. The channel's gap, which the barrier for electrons subtracts, is unchecked, as are the density, the permittivity and the bonds.", "properties": {}}, "caveats": ["By our own rule, a cell is partly crystallised if its cations' strongest Bragg peak is over half a perfect crystal's. Glassy ones have 0.15 to 0.4 of it, and some lie between.", "The hybrid's gaps of these glasses can miss those of real films by about 2 eV either way. Silica's is 9.9 eV against a measured 8.9 (Afanas'ev and Stesmans, 2000)."], "quench_ps": 13.8, "partly_crystallised": false, "density_g_cm3": 4.26, "optical_permittivity_zz": 3.489, "gap_ev": {"r2scan": 4.078, "hse06": 5.034, "dielectric_dependent_pbe0": 6.102, "dielectric_dependent_pbe0_with_vibrations": 5.875}, "cations": {"Mg": {"anions_around": 4.5, "median_bond_angstrom": 2.021}, "Y": {"anions_around": 6.542, "median_bond_angstrom": 2.301}}, "largest_force_left_ev_angstrom": 0.018, "structure_from_learned_potential": {"lattice_angstrom": [[11.296, 0.0, 0.0], [0.0, 11.296, 0.0], [0.0, 0.0, 11.296]], "sites_fractional": [["O", 0.3624, 0.3528, 0.6574], ["Mg", 0.244, 0.134, 0.3156], ["O", 0.2144, 0.4724, 0.4213], ["O", 0.7402, 0.1624, 0.9665], ["Mg", 0.0643, 0.4581, 0.0327], ["Mg", 0.7536, 0.7698, 0.7578], ["O", 0.4704, 0.526, 0.4353], ["Y", 0.3542, 0.8628, 0.2323], ["Mg", 0.4626, 0.6067, 0.2796], ["O", 0.8003, 0.2234, 0.5723], ["O", 0.6367, 0.3896, 0.9121], ["Y", 0.7911, 0.3347, 0.0528], ["Mg", 0.8087, 0.0808, 0.1301], ["Y", 0.8162, 0.5671, 0.2438], ["O", 0.8262, 0.632, 0.8329], ["O", 0.4546, 0.0957, 0.5586], ["Mg", 0.3678, 0.9616, 0.63], ["Mg", 0.0957, 0.991, 0.8053], ["O", 0.7869, 0.8654, 0.9051], ["O", 0.1484, 0.2098, 0.1921], ["O", 0.1767, 0.0707, 0.9399], ["O", 0.3909, 0.2857, 0.881], ["O", 0.0276, 0.8176, 0.1326], ["O", 0.2852, 0.7699, 0.0617], ["O", 0.9755, 0.0542, 0.4975], ["Mg", 0.5291, 0.0391, 0.1375], ["Y", 0.2991, 0.227, 0.063], ["Y", 0.9524, 0.4973, 0.7763], ["O", 0.9756, 0.3074, 0.4278], ["O", 0.4915, 0.9874, 0.2998], ["O", 0.5519, 0.5298, 0.702], ["O", 0.1682, 0.529, 0.1534], ["O", 0.326, 0.5666, 0.8985], ["Mg", 0.8678, 0.8485, 0.2039], ["Y", 0.3377, 0.9451, 0.937], ["Y", 0.6434, 0.7898, 0.041], ["Y", 0.0922, 0.0148, 0.1265], ["O", 0.8018, 0.7622, 0.3404], ["O", 0.9784, 0.5445, 0.5915], ["O", 0.5389, 0.9565, 0.9791], ["Y", 0.0861, 0.1805, 0.5916], ["O", 0.074, 0.7853, 0.4563], ["Mg", 0.4838, 0.1242, 0.3966], ["Y", 0.2459, 0.4127, 0.81], ["O", 0.1891, 0.0019, 0.6569], ["O", 0.5788, 0.642, 0.9311], ["O", 0.9307, 0.0124, 0.2613], ["O", 0.9126, 0.3406, 0.894], ["Y", 0.353, 0.3482, 0.4622], ["Mg", 0.6838, 0.5365, 0.8182], ["O", 0.4342, 0.0434, 0.7904], ["Y", 0.9063, 0.687, 0.4871], ["Mg", 0.3297, 0.6374, 0.4842], ["Mg", 0.2031, 0.7052, 0.9026], ["O", 0.7808, 0.435, 0.686], ["O", 0.6786, 0.4592, 0.1553], ["Mg", 0.1357, 0.4875, 0.571], ["Y", 0.9388, 0.7422, 0.9562], ["O", 0.1565, 0.3279, 0.9614], ["Mg", 0.3152, 0.5816, 0.0752], ["O", 0.5121, 0.207, 0.0919], ["O", 0.0722, 0.8208, 0.8295], ["Y", 0.5606, 0.324, 0.2386], ["Y", 0.1252, 0.6902, 0.2576], ["O", 0.7075, 0.944, 0.1725], ["O", 0.9354, 0.4252, 0.1468], ["O", 0.7689, 0.5136, 0.4368], ["Y", 0.0833, 0.3941, 0.2908], ["Mg", 0.8781, 0.4076, 0.5307], ["O", 0.5397, 0.7544, 0.2211], ["O", 0.3879, 0.2351, 0.2966], ["Mg", 0.5835, 0.9475, 0.8017], ["O", 0.7078, 0.0574, 0.7516], ["O", 0.5828, 0.2547, 0.7157], ["O", 0.4408, 0.4871, 0.1527], ["Mg", 0.0494, 0.9454, 0.391], ["Mg", 0.6262, 0.1578, 0.5739], ["Y", 0.8483, 0.1637, 0.383], ["Mg", 0.5624, 0.5028, 0.0307], ["Mg", 0.4997, 0.3891, 0.7818], ["Mg", 0.8325, 0.0318, 0.8909], ["O", 0.0655, 0.5848, 0.9135], ["O", 0.3058, 0.811, 0.8044], ["O", 0.7478, 0.2204, 0.2191], ["Y", 0.1727, 0.7931, 0.6394], ["Mg", 0.4102, 0.1902, 0.6979], ["O", 0.1934, 0.965, 0.2986], ["O", 0.9578, 0.1006, 0.7687], ["Y", 0.4417, 0.6809, 0.7576], ["O", 0.991, 0.5779, 0.3292], ["O", 0.0944, 0.3587, 0.6908], ["O", 0.8462, 0.812, 0.6215], ["O", 0.8089, 0.7063, 0.1039], ["Mg", 0.0339, 0.2042, 0.9199], ["Y", 0.7817, 0.2569, 0.7635], ["O", 0.7051, 0.0304, 0.4649], ["O", 0.2422, 0.602, 0.647], ["O", 0.3374, 0.0324, 0.1126], ["Y", 0.5574, 0.1744, 0.9092], ["O", 0.353, 0.7985, 0.5649], ["O", 0.5885, 0.7998, 0.7266], ["Y", 0.6209, 0.4515, 0.5394], ["Y", 0.8356, 0.9985, 0.615], ["Y", 0.6461, 0.8781, 0.3473], ["O", 0.9459, 0.0796, 0.0199], ["O", 0.3118, 0.6938, 0.3167], ["O", 0.5731, 0.2813, 0.4393], ["O", 0.2179, 0.2095, 0.4663]]}, "structure_after_r2scan": {"lattice_angstrom": [[11.496, 0.065, -0.022], [0.065, 10.906, 0.067], [-0.022, 0.067, 11.432]], "sites_fractional": [["O", 0.3501, 0.3514, 0.6584], ["Mg", 0.2403, 0.1412, 0.3184], ["O", 0.2226, 0.4997, 0.4416], ["O", 0.7233, 0.1441, 0.9888], ["Mg", 0.0682, 0.452, 0.0466], ["Mg", 0.7558, 0.7711, 0.7615], ["O", 0.477, 0.5221, 0.4206], ["Y", 0.3654, 0.8824, 0.2173], ["Mg", 0.4673, 0.6077, 0.2652], ["O", 0.7914, 0.2285, 0.5701], ["O", 0.6424, 0.3789, 0.9028], ["Y", 0.7965, 0.3256, 0.0497], ["Mg", 0.8244, 0.0787, 0.1389], ["Y", 0.8195, 0.5591, 0.2414], ["O", 0.825, 0.6287, 0.84], ["O", 0.4502, 0.0761, 0.5547], ["Mg", 0.3649, 0.943, 0.6473], ["Mg", 0.0898, 0.9789, 0.7934], ["O", 0.7895, 0.8683, 0.9066], ["O", 0.1488, 0.2286, 0.2012], ["O", 0.1566, 0.0502, 0.9279], ["O", 0.3958, 0.3085, 0.8975], ["O", 0.0338, 0.8219, 0.1294], ["O", 0.3016, 0.7849, 0.0616], ["O", 0.9724, 0.0468, 0.5005], ["Mg", 0.588, 0.0538, 0.1323], ["Y", 0.3136, 0.2634, 0.0921], ["Y", 0.9564, 0.5022, 0.7743], ["O", 0.9731, 0.3021, 0.4315], ["O", 0.5106, 0.9992, 0.281], ["O", 0.5477, 0.5358, 0.6965], ["O", 0.1771, 0.527, 0.1595], ["O", 0.3271, 0.5705, 0.899], ["Mg", 0.8775, 0.8433, 0.2039], ["Y", 0.3295, 0.9531, 0.9397], ["Y", 0.6506, 0.7838, 0.0418], ["Y", 0.1003, 0.0324, 0.1201], ["O", 0.8061, 0.7565, 0.3367], ["O", 0.9754, 0.5308, 0.5836], ["O", 0.5374, 0.9578, 0.9894], ["Y", 0.0866, 0.1754, 0.5882], ["O", 0.0749, 0.7827, 0.4516], ["Mg", 0.4811, 0.1197, 0.3951], ["Y", 0.2391, 0.4107, 0.8197], ["O", 0.1862, 0.9987, 0.6477], ["O", 0.5779, 0.6361, 0.9309], ["O", 0.9375, 0.0151, 0.2628], ["O", 0.9038, 0.3382, 0.8855], ["Y", 0.3546, 0.3552, 0.4623], ["Mg", 0.6834, 0.5349, 0.815], ["O", 0.4348, 0.0494, 0.7957], ["Y", 0.9084, 0.6822, 0.4818], ["Mg", 0.3412, 0.6391, 0.4617], ["Mg", 0.1909, 0.6867, 0.8612], ["O", 0.7759, 0.4447, 0.6821], ["O", 0.6792, 0.4564, 0.1458], ["Mg", 0.1346, 0.4779, 0.5847], ["Y", 0.9429, 0.7412, 0.9582], ["O", 0.1573, 0.3221, 0.9683], ["Mg", 0.314, 0.5959, 0.0698], ["O", 0.515, 0.2186, 0.0989], ["O", 0.0597, 0.8059, 0.8064], ["Y", 0.5685, 0.3277, 0.2467], ["Y", 0.1333, 0.6964, 0.2588], ["O", 0.7239, 0.9386, 0.1708], ["O", 0.9367, 0.4135, 0.1524], ["O", 0.7656, 0.5037, 0.4293], ["Y", 0.0839, 0.3939, 0.3037], ["Mg", 0.8721, 0.4, 0.5315], ["O", 0.5528, 0.7524, 0.2164], ["O", 0.3846, 0.2417, 0.2994], ["Mg", 0.5868, 0.9549, 0.8159], ["O", 0.7065, 0.0631, 0.7524], ["O", 0.573, 0.2599, 0.7037], ["O", 0.4366, 0.4815, 0.1447], ["Mg", 0.0523, 0.9492, 0.3861], ["Mg", 0.6239, 0.1476, 0.5734], ["Y", 0.8452, 0.1599, 0.387], ["Mg", 0.5569, 0.4866, 0.0224], ["Mg", 0.4865, 0.3942, 0.7718], ["Mg", 0.8334, 0.0393, 0.898], ["O", 0.0603, 0.5783, 0.9254], ["O", 0.3012, 0.822, 0.7967], ["O", 0.7409, 0.212, 0.2253], ["Y", 0.164, 0.7846, 0.6297], ["Mg", 0.413, 0.1839, 0.6842], ["O", 0.1981, 0.9675, 0.2986], ["O", 0.9519, 0.0933, 0.7665], ["Y", 0.4474, 0.6871, 0.7724], ["O", 0.9938, 0.581, 0.3227], ["O", 0.0913, 0.3409, 0.7028], ["O", 0.8408, 0.8022, 0.6192], ["O", 0.8181, 0.7018, 0.1029], ["Mg", 0.0364, 0.2058, 0.9046], ["Y", 0.7704, 0.2634, 0.7599], ["O", 0.7085, 0.0233, 0.4673], ["O", 0.1811, 0.5923, 0.7055], ["O", 0.3105, 0.0577, 0.1069], ["Y", 0.5484, 0.186, 0.9151], ["O", 0.3484, 0.7683, 0.5773], ["O", 0.5899, 0.8061, 0.7379], ["Y", 0.6231, 0.4468, 0.54], ["Y", 0.8364, 0.9955, 0.6205], ["Y", 0.6536, 0.8739, 0.3416], ["O", 0.945, 0.1087, 0.0248], ["O", 0.3235, 0.7056, 0.304], ["O", 0.5671, 0.2745, 0.4433], ["O", 0.207, 0.2315, 0.4589]]}, "run_times": ["r²SCAN and HSE06 on the channel's crystal in our DFT code (8 atoms): 279 s on 16 vCPUs (AMD EPYC).", "melt, quench and vibrations of the glass with PET-MAD, 6 runs (108 atoms): 1,428 to 1,977 s each on 4 vCPUs (AMD EPYC).", "r²SCAN relaxation of the glass in our DFT code, 6 runs (108 atoms): 84 to 479 s each on 16 vCPUs (AMD EPYC, Intel Xeon).", "levels of the glass in our DFT code, once with HSE06 and twice with dielectric-dependent PBE0, 6 runs (108 atoms): 195 to 563 s each on 16 vCPUs (AMD EPYC, Intel Xeon).", "melt and quench of the insulator on the channel with PET-MAD, 10 runs (253 atoms): 1,013 to 1,316 s each on 16 vCPUs (AMD EPYC).", "r²SCAN relaxation of the stack in our DFT code, 10 runs (253 atoms): 282 to 669 s each on 16 vCPUs (AMD EPYC, Intel Xeon)."]}